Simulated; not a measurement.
{"formula": "Tl2Sc2ZrSe6", "space_group": "C2/m", "property": "Bader charges", "method": {"name": "r²SCAN+rVV10, with Bader's analysis of the density", "program": "our DFT code", "known_error": "In our tests on over 100 crystals, our DFT code's and VASP's mean charges of an element differed by 0.01 e in the median, and by about 0.3 e at most, in perchlorates, where our DFT code's match a calculation with all the electrons."}, "notes": ["A Bader charge is not an oxidation state: in a salt it's usually smaller, and in an alloy it also counts how the atoms share the space.", "Our own script averages the atoms' charges, and gives any maximum of the density on a bond between two like atoms of a non-metal or metalloid to those atoms.", "The values leave out spin–orbit coupling.", "The remaining notes are on the crystal's structure and ground state.", "Without spin–orbit coupling, a narrow gap in r²SCAN+rVV10 of a compound of Sb, Te, Hg or Tl can be too wide as well as too narrow."], "values": {"mean_charges_e": {"Tl": 0.62, "Sc": 1.79, "Zr": 2.06, "Se": -1.15}, "mean_basin_volumes_Å3": {"Tl": 30.6, "Sc": 10.7, "Zr": 13.4, "Se": 33.2}}, "structure": {"cell": {"a": 6.696, "b": 11.621, "c": 8.051, "beta": 106.19}, "sites": [["Tl", "4g", 0, 0.166, 0], ["Sc", "4h", 0, 0.3321, 0.5], ["Zr", "2c", 0, 0, 0.5], ["Se", "4i", 0.2676, 0, 0.3023], ["Se", "8j", 0.233, 0.1647, 0.6976]], "relaxed_in": "r²SCAN+rVV10", "starting_structure": "a calculated one from the Alexandria database"}, "ground_state": {"method": "r²SCAN+rVV10", "program": "our DFT code", "energy_above_hull_meV_per_atom": 1, "magnetic_order": "none"}, "run_times": {"this_property": ["Our DFT code, r²SCAN+rVV10 single point with Bader charges (11 atoms, 180 k-points): 11 s on 16 vCPUs (AMD EPYC)."]}}